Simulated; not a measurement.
{"formula": "TmFe5P3", "space_group": "Pnma", "property": "altermagnetism and spin splitting", "method": {"name": "r²SCAN", "program": "Our DFT code and BoltzTraP2 26.3.1", "known_error": "Its classing of a given order agreed with a second analysis for all 137 antiferromagnets in our tests, and r²SCAN overstated the largest splitting by 40% in the one metal that we set against photoemission (Yang et al., arXiv:2405.12575)."}, "notes": ["The class leaves out the moments of the 4f electrons that are held in the core, and so holds only while those have no order of their own.", "The remaining notes are on the crystal's structure and ground state.", "Tm is calculated as trivalent, with its 4f electrons held in the core, so their moment and levels are left out. Its PAW file is pslibrary's, regenerated with an added f projector that was set by agreement with VASP.", "r²SCAN puts the magnetic metals Cr, Fe and Co too low in energy beside many of their compounds, so one that has been made can seem unstable, most of all where that element is among its competing phases.", "r²SCAN can give a metal moments that are too large, or that the real one lacks, and can choose the wrong order."], "values": {"is_altermagnet_without_4f_moments": true, "largest_spin_moment_within_a_sphere_without_4f_moments_μB": 2.89, "wave_type": "d", "mean_splitting_in_the_top_1_eV_of_filled_states_eV": 0.023, "mean_splitting_in_the_bottom_1_eV_of_empty_states_eV": 0.015, "largest_splitting_in_those_filled_states_eV": 0.141, "largest_spin_polarisation_of_a_current_percent": 9, "is_clearly_below_other_sorts_of_order": null, "best_other_order_less_best_altermagnet_meV_per_magnetic_atom": 26}, "structure": {"cell": {"a": 12.233, "b": 3.598, "c": 10.688}, "sites": [["Tm", "4c", 0.2079, 0.25, 0.0865], ["Fe", "4c", 0.1833, 0.25, 0.7888], ["Fe", "4c", 0.1904, 0.25, 0.3799], ["Fe", "4c", 0.4348, 0.25, 0.963], ["Fe", "4c", 0.4763, 0.25, 0.2203], ["Fe", "4c", 0.4958, 0.25, 0.5891], ["P", "4c", 0.1169, 0.25, 0.5877], ["P", "4c", 0.3781, 0.25, 0.761], ["P", "4c", 0.3793, 0.25, 0.4126]], "relaxed_in": "r²SCAN", "starting_structure": "a calculated one from the Materials Project"}, "ground_state": {"method": "r²SCAN", "program": "our DFT code", "energy_above_hull_meV_per_atom": 8, "magnetic_order_without_4f_moments": "antiferromagnetic"}, "notes_on_the_results": {"notes": ["In the calculated order, spins are parallel out to 2.75 Å, and opposed in all of the Fe3–Fe4 pairs at 2.80 Å and in all of the Fe2–Fe4 pairs at 2.83 Å. An element's sites are numbered as they come in the structure. The real crystal's pattern can be another.", "It is an altermagnet, of d-wave type. No translation or inversion takes one spin's atoms to the other's, but a twofold screw rotation does. So the two spins' bands are split, with a sign that changes across two surfaces through Γ. Of the orders that were searched, the best that isn't an altermagnet lies 51 meV per Fe higher. An order that alternates from cell to cell is no altermagnet. For each of the 7 distinct ways to double the cell, the one that is most like this order was also run, with no atom moved from this order's own relaxed structure. The lowest of those, which alternates across the (100) planes, lies 26 meV per Fe higher. The energy that is given for the best other order counts the lowest of the doubled cells too.", "The splittings leave out spin–orbit coupling, and are between each band and the same band of the other spin at its k-point. A mean splitting is over a mesh of 251 k-points that is skewed to keep off the planes where symmetry allows no splitting. The largest splitting found in the top 1 eV of the filled states is 0.14 eV, between −0.52 and −0.38 eV from the Fermi level, at a point near k = (0.33, 0.13, 0.2). Bands are paired in order of energy, which understates a splitting where they cross. By BoltzTraP2, at 300 K and with one relaxation time for both spins, a current is polarised by up to 9%, one way roughly along [1 0 1] and the other way roughly along [1 0 −1]. Here k is in the reciprocal axes of the conventional cell."]}, "run_times": {"this_property": ["Our DFT code, r²SCAN single point with band energies (36 atoms, 180 k-points, bands at 125 k-points, spin-polarised): 5.6 min on 16 vCPUs (Intel Xeon).", "BoltzTraP2, band interpolation and Boltzmann transport for one spin (36 atoms, 18 bands, 128 irreducible k-points): 3 s on 16 vCPUs (Intel Xeon).", "Our DFT code, r²SCAN single point, 8 runs (spin-polarised): from 63 s (36 atoms, 96 k-points) to 8.8 min (72 atoms, 48 k-points) on 16 vCPUs, summing to 40 min.", "Together these used 12 vCPU-hours."]}}